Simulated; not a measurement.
{"formula": "Cs3TlMn2Cl8", "space_group": "P-3m1", "property": "Bader charges", "method": {"name": "r²SCAN+U+rVV10 (U = 1.7 eV on Mn), with Bader's analysis of the density", "program": "our DFT code", "known_error": "In our tests on over 100 crystals, our DFT code's and VASP's mean charges of an element differed by 0.01 e in the median, and by about 0.3 e at most, in perchlorates, where our DFT code's match a calculation with all the electrons."}, "notes": ["A Bader charge is not an oxidation state: in a salt it's usually smaller, and in an alloy it also counts how the atoms share the space.", "Our own script averages the atoms' charges, and gives any maximum of the density on a bond between two like atoms of a non-metal or metalloid to those atoms.", "The values leave out spin–orbit coupling.", "The remaining notes are on the crystal's structure and ground state.", "In our tests on five chlorides and bromides, the gap in r²SCAN with a U was up to 1.5 eV too narrow.", "With spin–orbit coupling a gap in r²SCAN+U+rVV10 is usually too narrow, so it needn't be nearer the real one than the gap without.", "r²SCAN+U+rVV10 can choose the wrong magnetic order, or give one to a crystal that really has none."], "values": {"mean_charges_e": {"Cs": 0.89, "Tl": 0.72, "Mn": 1.4, "Cl": -0.77}, "mean_basin_volumes_Å3": {"Cs": 41.4, "Tl": 28.9, "Mn": 14.2, "Cl": 36.9}}, "structure": {"cell": {"a": 7.476, "c": 9.855}, "sites": [["Cs", "1a", 0, 0, 0], ["Cs", "2d", "1/3", "2/3", 0.385], ["Tl", "1b", 0, 0, 0.5], ["Mn", "2d", "1/3", "2/3", 0.8179], ["Cl", "2d", "1/3", "2/3", 0.0516], ["Cl", "6i", 0.1706, 0.8294, 0.7077]], "relaxed_in": "r²SCAN+U+rVV10 (U = 1.7 eV on Mn)", "starting_structure": "a calculated one from the Alexandria database"}, "ground_state": {"method": "r²SCAN+U+rVV10", "program": "our DFT code", "energy_above_hull_meV_per_atom": 81, "magnetic_order": "antiferromagnetic"}, "run_times": {"this_property": ["Our DFT code, r²SCAN+U+rVV10 single point with Bader charges (14 atoms, 100 k-points, spin-polarised): 46 s on 16 vCPUs (Intel Xeon)."]}}